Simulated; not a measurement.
{"formula": "InCrO4", "space_group": "Cmcm", "property": "electric field gradients and quadrupole couplings", "method": {"name": "r²SCAN+U (U = 1 eV on Cr)", "program": "dft", "known_error": "In our tests on 74 crystals, none a known magnet or with a U, 83 quadrupole couplings lay typically 10% from the measured ones, but small ones can be far off, and in four salts with nearly degenerate d orbitals Fe's Mössbauer splittings were mostly 1.6 to 3 times too large."}, "notes": ["The gradients are for atoms at rest. Vzz is the tensor's principal value of largest size. A coupling is the size of eQVzz/h, for the isotope's tabulated quadrupole moment Q (Stone, IAEA, INDC(NDS)-0833, 2021). A site's number counts its element's sites in the structure's order.", "Spin–orbit coupling is left out, which can move the gradients at and beside In. In our tests it moved some heavy elements' by next to nothing, and Bi's in Bi₂Se₃ by over half.", "The gradients are those of the magnetic state, whose order, uneven filling of the orbitals or slight distortion can give a site a gradient or an asymmetry that the structure's symmetry forbids. Where it makes a site's atoms differ, the largest is given. An NQR line leaves out the hyperfine field of that order, which would split it.", "The remaining notes are on the crystal's structure and ground state.", "r²SCAN+U can choose the wrong magnetic order, or give one to a crystal that really has none."], "caution": "The crystal's structure or ground state is in some doubt; see the notes after the results.", "structure": {"cell": {"a": 5.728, "b": 8.249, "c": 6.678}, "sites": [["In", "4a", 0, 0, 0], ["Cr", "4c", 0, 0.3634, 0.25], ["O", "8f", 0, 0.2596, 0.0391], ["O", "8g", 0.2411, 0.9787, 0.25]], "relaxed_in": "r²SCAN+U (U = 1 eV on Cr)", "starting_structure": "a calculated one from the Open Quantum Materials Database"}, "values": {"sites": {"In": {"Vzz_1e21_V_per_m2": 5.03, "asymmetry": 0.5, "Vzz_axis": "along a", "isotope": "115In", "quadrupole_coupling_size_MHz": 93.9, "highest_NQR_line_MHz": 15.3}, "Cr": {"Vzz_1e21_V_per_m2": -7.02, "asymmetry": 0.18, "isotope": "53Cr", "quadrupole_coupling_size_MHz": 25.4, "highest_NQR_line_MHz": 12.8}, "O1": {"Vzz_1e21_V_per_m2": -4.07, "asymmetry": 0.72, "isotope": "17O", "quadrupole_coupling_size_MHz": 2.52, "highest_NQR_line_MHz": 0.698}, "O2": {"Vzz_1e21_V_per_m2": -7.97, "asymmetry": 0.44, "isotope": "17O", "quadrupole_coupling_size_MHz": 4.93, "highest_NQR_line_MHz": 1.43}}}, "ground_state": {"method": "r²SCAN+U", "program": "dft", "energy_above_hull_meV_per_atom": 73, "magnetic_order": "antiferromagnetic", "kind_of_order_is_decided_in_this_method": false}, "notes_on_the_results": {"notes": ["By Löwdin's projections, In's p orbital along the axis of Vzz holds 0.36 electrons, and the two across it 0.39 each on average. These counts move charge from anions to cations, so they compare only between sites with like neighbours, and to about 0.03 electron. In our tests an imbalance of under 0.2 electron followed the gradient poorly.", "The remaining notes are on the crystal's structure and ground state.", "The magnetic order is undecided, since the lowest states are too close to rank with confidence.", "The gap depends on the order: in r²SCAN+U and on the same k-points, another state, with a net moment of 1.0 μB per formula unit, has a gap that is 0.37 eV narrower.", "The electrons with a U may settle in several states, and this is the lowest that a search found in this cell.", "In our tests on oxides of tetravalent or pentavalent Cr, so narrow a gap in r²SCAN with a U was typically a quarter of HSE06's. So it may be several times too narrow, though the only one that we could set against measurement was too wide."]}, "run_times": {"this_property": ["r²SCAN+U single point with electric field gradients (12 atoms, 240 k-points, spin-polarised): 63 s on 4 vCPUs (AMD EPYC).", "r²SCAN+U single point (12 atoms, 240 k-points, spin-polarised): 69 s on 4 vCPUs (AMD EPYC).", "Together these used 8.8 vCPU-minutes."]}}